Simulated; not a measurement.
{"fragment": "SiH3Cl", "formula": "SiH3Cl", "covered_by": "Cl*, 10 in the cell, or 8.1 a nm²", "face": "tetragonal MoSi₂(112)", "about": "Part of a network of reactions for the thermal atomic layer deposition of MoSi2 on itself. The slab was cut from the crystal at rev-vdW-DF2's lattice (a = 3.215, c = 7.867 Å), and is 8.3 Å thick, with its lowest 57% of atoms held and Si outermost. In rev-vdW-DF2 it had the lowest surface energy of 19 endings of 9 low-index faces that aren't polar, each in its smallest cell, at chemical potentials midway between those of the film's equilibria with its two neighbouring solids. In rev-vdW-DF2's tests of this slab with Cl, CO and an adatom, a finer k-mesh than the energies' moved an energy of adsorption by up to 0.02 eV (1.8%), a wider cell (where the site was the same) by 0.03 eV (2.3%), and more held layers by 0.09 eV (7.4%), where the percentages are of those energies' mean size. Its outer atoms shift off their symmetric places, in patterns that lie within 0.02 eV a cell of one another. The film is taken to be this form of the crystal, though it may grow in another, or be amorphous.", "method": "Plane-wave PAW DFT in our DFT code. rev-vdW-DF2 made the structures and vibrations, from starts that learned potentials proposed, and r²SCAN+rVV10, optB88-vdW and RPBE are single points on those structures. optB88-vdW is close kin to rev-vdW-DF2, so their agreement shows little. RPBE has no dispersion, so it binds large fragments too weakly, to the slab and to each other. A star marks what is adsorbed. Energies are electronic, with no zero-point energy unless they say so. PET-MAD ran with D3 dispersion. The slab is Mo24Si60, with its lowest 48 atoms held, in a cell of 1.24 nm² by 27.5 Å, with a dipole correction. Its k-mesh is 2×2 shifted for structures and 3×3 for energies, which are extrapolated from a Gaussian smearing of 0.2 eV. Each energy had a search for lower electronic states. rev-vdW-DF2's also tested for a magnet, and the other methods have spin only where it found one. In a bond or a structure the slab's atoms are marked (s) and the layer's (l), and z is from the slab's highest atom under the layer alone. Atoms count as bonded within 1.22 times the sum of their covalent radii plus 0.1 Å, and hollows of different stacking aren't told apart. Wavenumbers are with the slab held still, so by the reduced mass the stretch of a bond to one of its atoms is too low, by up to about half where that atom is much the lighter. The layer is held still too, so the stretch of a heavy atom's bond to one of its light atoms can be several times too low. The layer's copies are spectators, and whatever the equation names is added to them. Every structure has that same count, which stay whole on the slab but are arranged anew, and its energy is taken against the layer alone, as its own search arranged it, which needn't be the lowest way. What is added can squeeze the spectators into the rest of a small cell, which can cost more than on a wide face at this coverage. Only a metal atom that is added, bare or in a complex, may bond to spectators, and not if one of its ligands is their like. Any other bond to one counts as another species, and so as another step. Whether such a layer would form, or last at a process's temperature, isn't tested here.", "the_layer_alone_in_rev-vdW-DF2": {"copies_by_their_bonds": {"Cl to 1 Si": 7, "Cl to 1 Mo and 1 Si": 3}, "it_rebuilds_the_face": "It moves atoms of the slab by up to about 1.3 Å."}, "known_errors": ["Against 9 binding energies of H, O and small molecules on Ru, Rh and Ir, derived from measurements, the mean absolute error was 0.33 eV (29% of the mean size) in rev-vdW-DF2, 0.49 (43%) in r²SCAN+rVV10, 0.33 (29%) in optB88-vdW and 0.29 (25%) in RPBE. In rev-vdW-DF2, all of them were too strong. RPBE's error is mostly that of NH₃ and two alkanes, which it binds too weakly or not at all. In rev-vdW-DF2, 7 differences between them of over 0.2 eV (0.61 on average) were 25% off, and 100% had the right sign. So rev-vdW-DF2 missed our pass mark (0.2 eV and 25%, with differences under 50% off and 85% right in sign). Trends between faces are barely tested. No measured case had a halogen, a precursor or a large ligand, or was on Mo or a compound.", "That check is of clean faces. Among spectators only two values were checked, water's binding among O on Ru and CO's barrier to burning among O on Rh (with 0.44 of a layer, against the measured 0.5), and the mean absolute error was 0.18 eV (20% of the mean size) in rev-vdW-DF2, 0.33 (37%) in r²SCAN+rVV10, 0.18 (21%) in optB88-vdW and 0.27 (30%) in RPBE. These are too few for a pass.", "A lower arrangement may exist. A fragment that is no step's reactant has seldom had such a start.", "Of 161 random states and tops on covered faces, a search twice as long from another seed found one lower by over 0.1 eV for 29 (18%), by 1.12 eV at most, and only a higher one for 25. It found one for 1 of the 2 that had none.", "In 14 random cases with no spin in the narrower cells, VASP's r²SCAN+rVV10 gave the saddles' heights over their two ends within 0.008 eV of this program's on average (1.0% of their mean size), and 0.04 eV at worst."], "search": "The learned potential PET-MAD relaxed 112 starts, and then 96 changes to the lowest. The starts brought the free molecule down onto the layer or into a hole in it, or took its poses from the clean face, so a lower form may lie behind a barrier. Some were set aside, as one of the slab's atoms left its site (3 starts); a spectator rose out of contact with the slab (2 starts). Another learned potential relaxed the lowest again. DFT relaxed 4 of the proposed structures.", "reaction": "SiH3Cl(g) → SiH3Cl*", "its_energy_eV": {"covered": {"rev-vdW-DF2": -0.34, "r²SCAN+rVV10": -0.35, "optB88-vdW": -0.45, "RPBE": 0.28, "range": "0.73 eV, 206% of their mean size (0.11 eV without RPBE)", "signs": "differ, but only by RPBE's"}, "clean": {"rev-vdW-DF2": -0.34, "r²SCAN+rVV10": -0.35, "optB88-vdW": -0.4, "RPBE": 0.14}}, "rise_from_the_clean_face_eV": {"rev-vdW-DF2": 0.0, "r²SCAN+rVV10": 0.0, "optB88-vdW": -0.05, "RPBE": 0.14, "range": "0.19 eV, of values near zero (0.05 eV without RPBE)", "signs": "differ, but only by RPBE's"}, "in_rev-vdW-DF2": {"bonded": "it lies clear of the slab", "bonded_on_the_clean_face": "no bond to the slab", "bonds_to_the_slab_Å": "none, and the nearest contact is 2.89 Å", "own_bonds_Å": {"Si1–H2": 1.49, "Si1–H3": 1.49, "Si1–H4": 1.49, "Si1–Cl5": 2.07}, "bader_charge_e": 0.01, "bader_charges_e": {"Si1": 2.69, "H2": -0.65, "H3": -0.64, "H4": -0.64, "Cl5": -0.75}, "work_function_eV": {"the_layer_alone": 5.7, "with_it": 5.78}, "wavenumbers_cm-1": "21 44 50 81 112 235 512 651 677 900 910 918 2131 2187 2202", "to_the_nearest_spectators_Å": ["Si1–Cl(l) 3.39", "Cl5–Cl(l) 3.54", "Si1–Cl(l) 3.64"], "structure_Å": "Si1 0.00 0.00 3.01; H2 -0.10 0.12 1.52; H3 0.50 -1.35 3.38; H4 0.85 1.08 3.57; Cl5 -1.91 0.20 3.78; Cl(l) 2.95 -0.49 1.42; Cl(l) -2.90 0.62 0.40; Cl(l) -0.82 3.16 1.38"}, "notes_on_the_results": {"doubts": ["SiH3Cl*, with the layer, moves an atom of the slab by about 1.36 Å, so it doesn't simply lie on the face as that was cut."]}, "run_times": ["a search for a fragment's layers with the learned potential PET-MAD (102 atoms): 1,778 s on 16 vCPUs (AMD EPYC).", "anneals by molecular dynamics, and relaxations with a learned potential, and not DFT (94 atoms): 93 s on one shared H100.", "relaxations with a learned potential, and not DFT, 2 runs (94 to 99 atoms): 1 s each on one shared H100.", "rev-vdW-DF2 relaxation of a slab in our DFT code, 8 runs (94 to 99 atoms): 45 to 437 s each on 16 vCPUs (AMD EPYC, Intel Xeon).", "rev-vdW-DF2 single point on a slab in our DFT code, with a search for lower electronic states, 4 runs (94 to 99 atoms): 84 to 444 s each on 16 vCPUs (AMD EPYC, Intel Xeon).", "a search for a fragment's poses with the learned potential PET-MAD (89 atoms): 198 s on 16 vCPUs (AMD EPYC).", "a search for a fragment's poses among spectators with the learned potential PET-MAD (99 atoms): 1,065 s on 16 vCPUs (Intel Xeon).", "r²SCAN+rVV10 single point on a slab in our DFT code, with a search for lower electronic states, 2 runs (94 to 99 atoms): 141 to 399 s each on 16 vCPUs (AMD EPYC, Intel Xeon).", "optB88-vdW single point on a slab in our DFT code, with a search for lower electronic states, 2 runs (94 to 99 atoms): 42 to 60 s each on 16 vCPUs (AMD EPYC, Intel Xeon).", "RPBE single point on a slab in our DFT code, with a search for lower electronic states, 2 runs (94 to 99 atoms): 41 to 54 s each on 16 vCPUs (AMD EPYC, Intel Xeon).", "rev-vdW-DF2 force constants of an adsorbate by finite differences in our DFT code (99 atoms): 524 s on 16 vCPUs (AMD EPYC)."]}